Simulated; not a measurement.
{"formula": "KNaNdTaO5", "space_group": "P4/nmm", "property": "lattice thermal conductivity", "of": {"temperature_K": 600}, "method": {"name": "the phonons' Boltzmann equation with three-phonon, four-phonon and isotope scattering, and wave-like tunnelling between branches, on forces from r²SCAN", "program": "Our DFT code, phono3py 4.13 and FourPhonon 1.3, with our own scripts for the force constants", "known_error": "In our tests near 300 K, some in PBEsol, crystals that were too anharmonic for this method or had imaginary modes came out at 0.3 to 4 times the measured value."}, "notes": ["The crystal is taken as perfectly ordered, and any mixing of its elements on one kind of site, as in a solid solution, would usually lower the conductivity, and greatly if their masses differ widely.", "An element's sites are numbered in the order in which the structure lists them.", "Wavevectors q are in the reciprocal axes of the conventional cell.", "Our tests of these vibrations against measurement had no crystal with a partly filled 4f shell in the core.", "The values leave out spin–orbit coupling.", "The remaining notes are on the crystal's structure and ground state.", "Nd is calculated as trivalent, with its 4f electrons held in the core, so their moment and levels are left out. Its PAW file is pslibrary's, regenerated with an added f projector that was set by agreement with VASP.", "The gap in r²SCAN is usually too narrow, but the 4f levels that are left out, above all Pr's and Tb's, can really lie inside a wide gap, and make the real one narrower still.", "The ground state's values with spin–orbit coupling are our DFT code's without it, plus the changes that VASP finds in r²SCAN, since our DFT code can't add it with our PAW files that hold 4f electrons in the core."], "caution": "Some of these results are doubtful; see the notes after them.", "structure": {"origin_choice": 2, "cell": {"a": 5.742, "c": 8.246}, "sites": [["K", "2a", 0.75, 0.25, 0], ["Na", "2c", 0.25, 0.25, 0.2409], ["Nd", "2b", 0.75, 0.25, 0.5], ["Ta", "2c", 0.25, 0.25, 0.7431], ["O", "2c", 0.25, 0.25, 0.9664], ["O", "8j", 0.0201, 0.0201, 0.6726]], "relaxed_in": "r²SCAN", "starting_structure": "a calculated one from the Materials Project"}, "values": {"conductivity_W_per_m_K": null}, "ground_state": {"method": "r²SCAN", "program": "our DFT code", "energy_above_hull_meV_per_atom": 0, "magnetic_order_without_4f_moments": "none"}, "notes_on_the_results": {"notes": ["The conductivity isn't settled, since at 600 K the calculated widths of its phonons are on average 9.5% of their frequencies, and we trust this perturbation theory only up to 8%. The fitted force constants give no imaginary phonon.", "The solution itself came to 1.58 W/(m K), as a mean over directions. That and the figures below may be far off, and count as no values. In our tests, crystals that were too anharmonic mostly came out at 0.4 to 0.9 times their measured conductivities, but CuI at 4 times. The force constants were fitted to the forces in 66 randomly displaced supercells, with Born charges found by perturbation theory in our DFT code with r²SCAN.", "By direction, the solution came to 1.77 W/(m K) in the plane of a and b, and 1.20 along c.", "The heat capacity is 2.58 MJ/(m³ K). In displacements as large as classical thermal motion's, the cubic forces are 22% of the harmonic ones. The strongest bonds set that figure, which says little of a loosely held atom. Over all the modes, most of which carry little heat, the phonons' widths are on average 9.5% of their frequencies. Four-phonon collisions make 19% of the scattering of those that carry the heat.", "Half of the heat is carried by phonons below 46 cm⁻¹, and nine tenths below 367, in a spectrum that reaches 849 and whose widest gap runs from 760 to 816. Half is carried by free paths of over 14 nm, in modes that hold 0.50% of the heat capacity. Half is carried by phonons that are faster than 2.3 km/s, and half by those that live longer than 5.3 ps. These medians follow whichever modes still carry the heat, so more scattering can raise them.", "By frequency, in steps of 100 cm⁻¹ from zero, the shares of the heat are 74, 8, 4, 5, 2 and 2%, with 4% above 600. By branch, counted from the lowest at each wavevector, the first 6 carry 20, 22, 22, 2, 5 and 3%, and the other 48 together 26%.", "These are the 8 modes with the largest shares of the heat on this mesh of 405 wavevectors, each with its number of equivalent wavevectors, its frequency, speed and lifetime, and their joint share: branch 3 at q = (1/9, 0, 0), ×4, 37 cm⁻¹, 5.5 km/s, 10 ps, 6.9%; branch 2 at q = (1/9, 0, 0), ×4, 16 cm⁻¹, 2.4 km/s, 36 ps, 4.7%; branch 3 at q = (1/9, 0, 1/5), ×8, 47 cm⁻¹, 4.3 km/s, 5.5 ps, 4.6%; branch 3 at q = (1/9, 1/9, 0), ×4, 45 cm⁻¹, 4.7 km/s, 7.8 ps, 3.5%; branch 1 at q = (1/9, 0, 1/5), ×8, 24 cm⁻¹, 2.3 km/s, 14 ps, 3.2%; branch 1 at q = (1/9, 0, 0), ×4, 15 cm⁻¹, 2.3 km/s, 27 ps, 3.1%; branch 2 at q = (1/9, 0, 1/5), ×8, 30 cm⁻¹, 2.7 km/s, 8.2 ps, 2.6%; branch 2 at q = (2/9, 1/9, 0), ×8, 43 cm⁻¹, 3.4 km/s, 6.6 ps, 2.6%. The modes nearest Γ also stand for the longer waves that the mesh misses, so their shares, and those of the lowest frequencies, depend on the mesh. The four-phonon rates are sampled at random, so the lifetime and share of a mode that is scattered mostly that way can be far off.", "It would be 22% higher without four-phonon scattering, the same with one isotope of each element, and the same by relaxation times. Tunnelling between modes gives 30% of it, or 0.48 W/(m K), which is left out of the shares of the heat above. Our own correction for the longest sound waves, which phono3py's mesh samples poorly, gives 11% of the conductivity. In grains of 100 nm, whose walls scatter every phonon, it is 1.38 W/(m K), or 87% as much. That includes 0.48 W/(m K) of tunnelling, which was calculated again with the walls' scattering added to the modes' widths. Of the heat in those grains, tunnelling aside, half is carried below 52 cm⁻¹ and nine tenths below 398, and the lowest three branches carry 57%. With tunnelling, the conductivity within such a grain is 1.55 W/(m K) along a, 1.55 along b and 1.04 along c. Tunnelling isn't calculated again for the mean values without four-phonon scattering and with one isotope of each element, but is held at 0.48 W/(m K).", "By the fitted force constants, the lowest optical mode at Γ is 68 cm⁻¹, moving the atoms mostly along c, with 90% of its kinetic energy on K and 10% on Nd; and the lowest mode of the waves that double the cell, at M, is 33 cm⁻¹, moving the atoms mostly along c, with 61% of its kinetic energy on K, 18% on O (12% on O2) and 12% on Ta. Under 40 cm⁻¹ the fit can be off by tens of cm⁻¹, and can hide a weak instability. A mode can be low because its atoms are heavy, so these shares needn't show which atom is held most loosely.", "At 600 K its phonons are strongly damped. Heat then also shifts their frequencies, which is left out, and can change the value by a third or more. The 4f levels of Nd, which scatter phonons and hold heat in a real crystal, are left out.", "A separate calculation of its harmonic spectrum, by frozen waves, found no imaginary mode at its own wavevectors."]}, "run_times": {"this_property": ["Drawing of randomly displaced supercells: 1 s on 4 vCPUs (AMD EPYC).", "Our DFT code, r²SCAN single point, 62 runs: from 11 s (54 atoms, 2×2×2 k-mesh) to 33 s (90 atoms, 2×2×2 k-mesh) on 16 vCPUs (AMD EPYC), summing to 18 min.", "Our DFT code, r²SCAN single point, 8 runs (54 atoms, 6 k-points): 22 to 36 s each on 4 vCPUs (AMD EPYC), summing to 3.9 min.", "Our DFT code, r²SCAN DFPT permittivity and Born charges with their ground state (18 atoms, 36 k-points): 67 s on 16 vCPUs (AMD EPYC).", "phono3py and FourPhonon, phonon Boltzmann transport with three-phonon scattering and randomly sampled four-phonon processes, after a fit of force constants to given forces (18 atoms, 405 three-phonon q-points): 2.5 min on 16 vCPUs (Intel Xeon).", "Together these used 5.9 vCPU-hours."]}}